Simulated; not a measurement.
{"formula": "SrMg3TiN4", "space_group": "I4_1/a", "property": "point defect", "of": {"defect": "Al on Mg's site", "site": ["Mg", "16f", 0.0237, 0.4078, 0.0626]}, "method": {"name": "HSE06 supercell at one k-point, with the atoms held where r²SCAN left them after a search in PBEsol, and corrected for its size", "program": "VASP 6.6.1, with our DFT code for the band gap and the permittivities, and pydefect 0.10.1 for the correction"}, "notes": ["Only the nearest neighbours are listed, so longer bonds may be left out.", "The remaining notes are on the crystal's structure and ground state.", "The gap in r²SCAN is typically 20 to 30% too narrow, by our tests."], "caution": "Some of these results are doubtful; see the notes after them.", "structure": {"origin_choice": 2, "cell": {"a": 11.845, "c": 13.731}, "sites": [["Sr", "16f", 0.2446, 0.0042, 0.3155], ["Mg", "16f", 0.0158, 0.4021, 0.8177], ["Mg", "16f", 0.023, 0.4083, 0.5596], ["Mg", "16f", 0.0237, 0.4078, 0.0626], ["Ti", "16f", 0.0273, 0.4205, 0.31], ["N", "16f", 0.0631, 0.0862, 0.4276], ["N", "16f", 0.0657, 0.0787, 0.1943], ["N", "16f", 0.0758, 0.0759, 0.6864], ["N", "16f", 0.0848, 0.0837, 0.9422]], "relaxed_in": "r²SCAN", "starting_structure": "a guess, made by putting other elements into another crystal's structure, and relaxing or resizing it with learned potentials"}, "values": {"host_band_gap_eV": 3.59, "stable_charges": [1, 0, -1], "transition_levels": [{"charges": "+1/0", "above_valence_band_eV": 3.22, "below_conduction_band_eV": 0.37}, {"charges": "0/-1", "above_valence_band_eV": 3.43, "below_conduction_band_eV": 0.17}]}, "ground_state": {"method": "r²SCAN", "program": "our DFT code", "energy_above_hull_meV_per_atom": 0, "magnetic_order": "none"}, "notes_on_the_results": {"notes": ["Charges from +1 to −1 were calculated, in a supercell of 72 atoms whose images lie 10.8 Å apart. There, at one mean-value k-point, away from Γ, VASP relaxed 13 defect structures with PBEsol, and then, with r²SCAN, the best at each charge that the defect held. A relaxation stops, often at its first step in the second functional, once it is predicted to gain under 4 meV more in the first or 8 meV in the second, and that gain is counted. One that runs out of steps may have up to 50 meV left. The size correction (after Kumagai and Oba) uses a static permittivity of 15 to 22 by axis. Of three sites it is on the one that is lowest at a charge of +1, by 0.07 and 0.08 eV in PBEsol. Its other charges were started only there, and on another site its levels may differ.", "VASP then ran HSE06 on four of the defect's structures and on the perfect cell, with the atoms held. Those are the states that were stable in r²SCAN or might become so, and the hybrid hasn't tested any other charge. The valence-band top is the perfect cell's highest level, moved by r²SCAN's step from its k-point to the true top, and the gap of 3.6 eV is HSE06's by our DFT code.", "As the Fermi level rises through the gap, the defect's charge goes from +1 to 0, then −1. (+1/0) lies 3.22 eV above the valence-band top and 0.37 eV below the conduction-band bottom. (0/−1) lies 3.43 eV above the valence-band top and 0.17 eV below the conduction-band bottom.", "Counting from the valence-band top, the study from r²SCAN's energies, in the same gap, has (+1/0) at 3.18 eV; (0/−1) at 3.50 eV.", "At a charge of +1, it has 4 N at 1.91 to 1.98 Å, where Mg had 4 N at 2.06 to 2.21 Å. At a charge of 0, with one unpaired electron and 54% of the atoms' spin on four Ti and two N, it has 4 N at 1.90 to 1.98 Å, where Mg had 4 N at 2.06 to 2.21 Å. At a charge of −1, it has 4 N at 1.89 to 1.99 Å, where Mg had 4 N at 2.06 to 2.21 Å.", "The charge 0 is stable by only 0.10 eV, which is within this method's error, so it may not be stable at all. HSE06 often makes so wide a gap too narrow, by a few tenths of an eV or, in the widest, by over 2 eV, so levels may lie further from one edge or both than is given, and one just inside the true gap may be missed."], "on_the_method": {"known_error": "Twenty donors' levels were 0.13 eV from measured ones on average, but the eight deeper than 0.1 eV were 0.3 off and the worst 1.2."}}, "run_times": {"this_property": ["Our DFT code, r²SCAN single point (72 atoms, 16 k-points): 14 s on 16 vCPUs (Intel Xeon).", "Our DFT code, HSE06 single point with band energies (72 atoms, 2×2×2 k-mesh, bands at 2 k-points): 4.5 min on 32 vCPUs (Intel Xeon).", "Our DFT code, r²SCAN single point with band energies (72 atoms, 3×3×3 k-mesh, bands at 4 k-points): 13 s on 16 vCPUs (AMD EPYC).", "Our DFT code, r²SCAN DFPT Γ-point phonons, permittivity and Born charges with their ground state (72 atoms, 16 k-points, further k-points of its own for the field's response): 10 min on 16 vCPUs (Intel Xeon).", "pydefect, finite-size charge corrections, 19 runs: 2 to 4 s each on 4 vCPUs, summing to 41 s.", "Its runs, timed or not, include those on the perfect crystal, and the semilocal search for the defect's structures."]}}